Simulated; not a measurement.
{"formula": "ZrTa5", "space_group": "Cmmm", "property": "Bader charges", "method": {"name": "r²SCAN, with Bader's analysis of the density", "program": "our DFT code", "known_error": "In our tests on over 100 crystals, our DFT code's and VASP's mean charges of an element differed by 0.01 e in the median, and by about 0.3 e at most, in perchlorates, where our DFT code's match a calculation with all the electrons."}, "notes": ["Sites are numbered by element in the order of the structure's list, and are given only where an element's atoms differ by 0.05 e or more.", "A Bader charge is not an oxidation state: in a salt it's usually smaller, and in an alloy it also counts how the atoms share the space.", "Our own script averages the atoms' charges, and gives any maximum of the density on a bond between two like atoms of a non-metal or metalloid to those atoms.", "Electrons between the atoms, as in an electride, count as an atom's unless the density has a maximum there.", "The values leave out spin–orbit coupling."], "values": {"mean_charges_e": {"Zr": 0.96, "Ta": -0.19}, "charges_of_unlike_sites_e": {"Ta1": -0.44, "Ta2": -0.12, "Ta3": -0.14}, "mean_basin_volumes_Å3": {"Zr": 15.3, "Ta": 19.5}}, "structure": {"cell": {"a": 4.741, "b": 14.21, "c": 3.345}, "sites": [["Zr", "2a", 0, 0, 0], ["Ta", "2c", 0.5, 0, 0.5], ["Ta", "4i", 0, 0.3347, 0], ["Ta", "4j", 0, 0.1752, 0.5]], "relaxed_in": "r²SCAN", "starting_structure": "a calculated one from the Alexandria database"}, "ground_state": {"method": "r²SCAN", "program": "our DFT code", "energy_above_hull_meV_per_atom": 102, "magnetic_order": "none"}, "run_times": {"this_property": ["Our DFT code, r²SCAN single point with Bader charges (6 atoms, 768 k-points): 37 s on 4 vCPUs (AMD EPYC)."]}}